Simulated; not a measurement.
{"material": "amorphous SiO₂/largely crystalline HfO₂ with an oxide layer of 75% P and 25% Ba", "family": "dipole layers between amorphous silica and largely crystalline hafnia", "design": {"dopant": "P", "codopant": "Ba", "share": 25}, "added_cations_1e14_per_cm2": {"Ba": 1.81, "P": 5.44}, "method": "Learned potentials made this structure. NEP89 quenched the two films, and PET-MAD relaxed them, and then, with every mass set to 25 u, melted the middle of the stack at 5000 K, held it at 3200 K for 4.5 ps, cooled it to 1400 K in 9 ps and then to 100 K, and relaxed it. r²SCAN at 500 eV (PAW, Γ point, dipole correction) then relaxed it for up to 12 steps, towards 0.12 eV/Å. Atoms tagged 0 stayed where the potentials put them, and those tagged 2 moved as one body. The undoped stacks' and crystalline oxides' values were calculated beforehand in the DFT code, with the same PAW files. A threshold shift is the vacuum step of a blank, which is the same stack with a layer of HfO₂, less this stack's. In trials with P alone, no chain of bonds joined the silica to the hafnia in 3 of 16 cells. The shift of such a cell is that of two separate faces with the oxide between them, and not of a bonded gate stack.", "check_against_measurements": "This method missed its check: for six elements, differences between mean shifts were 0.32 V off, where 0.25 was allowed and predicting no change gives 0.44. That supports a large change's direction, and not its size. The other quantities are unchecked. No measured shift was compared for Ba. No measured shift was compared for P.", "limits": "There is no silicon channel, gate metal or fixed charge, and the layer was put at the interface by hand. The potentials have no explicit long-range electrostatics. PET-MAD's energies favour large dipoles more than r²SCAN's do, so it probably exaggerates differences between layers. The slab's free faces can set its gap. The melt's height is fixed by an assumed volume for each oxide, which the added thickness mostly repeats.", "note": "This is one small glass. Its step scatters from glass to glass by 0.6 to 1.2 V, depending on the layer, so only the mean of many is a prediction. A state's shares are as the DFT code divides it among the atoms, and another division would give other shares.", "zero_of_the_shifts": "The blank only adds HfO₂ to HfO₂, which should shift nothing, yet its vacuum step lies 0.26 ± 0.05 V from that of the stack with no layer, for an unknown cause. So the zero of these shifts is unsure by about that much, and those from the blank were mostly more negative than the measured ones.", "threshold_shift_of_all_cells_V": {"mean": -0.817, "standard_error": 0.097, "cells": 127, "mean_from_the_stack_with_no_layer": -0.553}, "r2SCAN": {"vacuum_step_hafnia_less_silica_eV": -4.54, "slab_gap_eV": 1.763, "highest_filled_state_shares": {"Si": 0.05, "O": 0.95, "Hf": 0.0, "Ba": 0.0, "P": 0.0}, "lowest_empty_state_shares": {"Si": 0.0, "O": 0.4, "Hf": 0.6, "Ba": 0.0, "P": 0.0}, "threshold_shift_V": 2.608, "largest_force_left_eV_per_angstrom": 0.073, "dopants": {"Ba": {"effective_coordination_number": 4.52, "oxygen_bond_angstrom": 2.638, "share_of_its_oxygens_on_Si": 0.44, "share_of_its_oxygens_on_Hf": 0.11}, "P": {"effective_coordination_number": 3.81, "oxygen_bond_angstrom": 1.536, "share_of_its_oxygens_on_Si": 0.1, "share_of_its_oxygens_on_Hf": 0.48}}, "Si_O_Si_bridges": 47, "oxygens_on_one_Si": 3, "O_O_bonds": 0}, "structure_from_the_learned_potentials": {"cell_angstrom": [10.5, 10.5, 30.0], "elements": "Si O O O O Si Si O O O Si O Si O O Si Si O Si Si O O O O O O O Si O O Si O O O O O O O Si O Si Si O O Si O Si O O O O Si O O O O Si O O O Si O O Si O O Si O O Si Si Si O Hf Hf O O O O O O O O Hf O Hf O O O O O Hf O Hf O Hf O O O O O Hf Hf O O Hf Hf O O O O O Hf Hf O O O O Hf Hf O O O O Hf Hf O O O O Hf Hf O O Hf Hf O Hf Hf O O O Hf O Ba O O O P P P O O O O O O O O O Ba P O P O P O O O", "tags": "0000010110110111001010101011001011000011011001010110110111100001101001002212221211111122212121211221211122121112221111221221121112222221122122111111111111111111111111111", "positions_angstrom": [[2.89, 8.423, 5.708], [7.888, 6.806, 6.057], [8.286, 2.009, 7.035], [9.665, 8.575, 5.56], [4.387, 8.602, 5.133], [9.247, 1.35, 12.394], [6.776, 9.222, 8.59], [1.665, 2.338, 10.416], [1.286, 4.386, 13.039], [8.072, 8.752, 7.726], [0.154, 9.218, 13.038], [9.952, 3.663, 9.405], [1.938, 3.24, 6.775], [7.298, 10.435, 9.529], [8.382, 5.727, 12.979], [9.223, 5.159, 9.874], [1.843, 8.073, 8.25], [3.144, 2.26, 6.296], [8.348, 7.087, 11.968], [1.388, 6.0, 6.25], [6.193, 2.003, 10.46], [4.971, 0.527, 5.543], [6.774, 7.686, 12.188], [1.742, 9.541, 5.351], [8.097, 4.275, 10.86], [8.966, 5.626, 8.245], [10.49, 5.512, 10.922], [8.174, 4.14, 12.443], [0.643, 9.047, 7.708], [0.4, 2.81, 6.471], [0.118, 2.267, 9.811], [2.182, 4.626, 6.012], [4.223, 3.377, 9.725], [9.115, 2.885, 12.982], [7.006, 9.18, 5.298], [5.868, 2.868, 5.988], [1.496, 6.551, 7.782], [10.315, 5.756, 5.953], [2.446, 8.068, 11.408], [6.054, 8.175, 9.653], [8.16, 8.385, 6.132], [6.726, 0.572, 10.936], [5.628, 10.016, 11.458], [10.125, 0.452, 6.081], [8.85, 5.644, 6.621], [9.932, 1.408, 10.977], [0.329, 9.528, 6.17], [2.124, 8.186, 9.822], [4.987, 1.571, 8.047], [7.795, 0.704, 12.136], [1.885, 6.789, 12.185], [9.874, 1.693, 7.052], [9.461, 8.185, 12.602], [4.083, 8.028, 11.582], [2.157, 7.042, 5.273], [8.506, 6.708, 10.436], [5.631, 8.426, 11.206], [2.48, 4.865, 10.653], [0.708, 8.75, 14.6], [5.635, 9.435, 7.463], [4.702, 1.822, 6.454], [6.578, 3.609, 8.349], [3.113, 8.473, 7.325], [1.35, 5.297, 11.754], [10.092, 0.234, 13.28], [1.97, 3.516, 8.36], [2.63, 3.513, 9.822], [10.328, 1.296, 8.537], [8.047, 4.34, 6.157], [5.527, 2.65, 9.153], [7.188, 3.207, 6.879], [5.518, 9.542, 5.85], [3.42, 2.2, 23.039], [10.419, 0.73, 24.432], [1.509, 7.83, 19.208], [6.916, 2.2, 23.044], [5.165, 4.687, 24.809], [5.171, 7.128, 24.86], [7.076, 8.971, 19.102], [5.172, 9.937, 24.805], [1.711, 0.849, 21.165], [10.223, 8.912, 19.302], [8.606, 8.799, 21.212], [3.284, 9.978, 20.747], [6.842, 2.136, 15.167], [10.4, 4.986, 20.746], [10.417, 4.728, 22.852], [10.414, 7.451, 23.047], [10.425, 9.979, 22.848], [8.728, 0.864, 20.929], [1.672, 9.934, 24.803], [5.374, 7.792, 19.266], [3.417, 4.728, 22.854], [3.362, 5.009, 20.793], [10.418, 2.202, 23.046], [6.862, 5.089, 20.754], [0.055, 6.318, 18.983], [3.418, 7.449, 23.05], [8.666, 4.687, 24.808], [8.757, 6.167, 20.899], [6.922, 7.447, 23.041], [1.965, 2.151, 19.638], [8.639, 7.574, 19.415], [8.764, 3.602, 21.176], [1.672, 1.876, 24.856], [3.42, 0.73, 24.43], [5.208, 2.649, 19.261], [8.664, 7.132, 24.867], [6.892, 6.49, 19.285], [6.641, 1.29, 19.717], [0.007, 1.624, 19.381], [3.424, 9.974, 22.849], [6.918, 5.981, 24.436], [8.666, 3.317, 23.334], [5.175, 3.678, 21.19], [5.246, 9.138, 21.081], [1.989, 10.191, 18.779], [7.308, 4.28, 16.372], [6.917, 0.732, 24.435], [8.667, 8.567, 23.332], [3.885, 1.237, 19.957], [1.665, 4.684, 24.808], [8.672, 9.94, 24.8], [4.932, 6.234, 20.625], [8.53, 2.366, 19.446], [1.667, 8.565, 23.332], [2.865, 8.064, 15.804], [1.544, 3.608, 21.095], [3.374, 3.744, 19.234], [5.166, 1.88, 24.862], [5.167, 3.32, 23.334], [5.171, 8.565, 23.333], [1.662, 7.126, 24.862], [6.918, 9.977, 22.851], [10.413, 5.98, 24.438], [7.089, 10.157, 20.777], [1.736, 6.184, 20.659], [1.669, 3.318, 23.332], [3.415, 5.979, 24.439], [0.746, 8.208, 17.085], [8.666, 1.88, 24.861], [6.919, 4.725, 22.853], [10.466, 10.363, 20.724], [6.945, 3.786, 19.31], [2.185, 3.651, 15.091], [3.454, 8.335, 19.527], [4.109, 10.286, 17.37], [3.74, 5.767, 15.761], [2.724, 0.259, 17.499], [6.986, 2.836, 16.593], [1.464, 8.783, 15.92], [0.295, 4.97, 16.703], [1.827, 10.296, 16.201], [5.344, 1.586, 13.2], [4.866, 7.399, 17.276], [8.079, 2.109, 17.411], [1.558, 8.827, 21.149], [6.737, 3.789, 13.198], [8.74, 6.356, 17.53], [1.517, 9.242, 12.144], [6.256, 5.955, 14.878], [9.902, 5.404, 17.787], [4.845, 3.638, 14.675], [5.825, 2.712, 13.991], [2.589, 6.552, 17.884], [3.517, 6.868, 16.731], [5.614, 2.614, 17.303], [9.667, 4.204, 18.833], [2.43, 1.767, 17.568]]}, "structure_after_r2SCAN": {"cell_angstrom": [10.5, 10.5, 30.0], "elements": "Si O O O O Si Si O O O Si O Si O O Si Si O Si Si O O O O O O O Si O O Si O O O O O O O Si O Si Si O O Si O Si O O O O Si O O O O Si O O O Si O O Si O O Si O O Si Si Si O Hf Hf O O O O O O O O Hf O Hf O O O O O Hf O Hf O Hf O O O O O Hf Hf O O Hf Hf O O O O O Hf Hf O O O O Hf Hf O O O O Hf Hf O O O O Hf Hf O O Hf Hf O Hf Hf O O O Hf O Ba O O O P P P O O O O O O O O O Ba P O P O P O O O", "tags": "0000010110110111001010101011001011000011011001010110110111100001101001002212221211111122212121211221211122121112221111221221121112222221122122111111111111111111111111111", "positions_angstrom": [[2.89, 8.423, 5.708], [7.888, 6.806, 6.057], [8.286, 2.009, 7.035], [9.665, 8.575, 5.56], [4.387, 8.602, 5.133], [9.02, 1.458, 12.361], [6.776, 9.222, 8.59], [1.618, 2.282, 10.417], [0.766, 4.458, 12.818], [8.072, 8.752, 7.726], [-0.09, 9.322, 12.867], [10.025, 3.75, 9.452], [1.938, 3.24, 6.775], [7.289, 10.41, 9.563], [8.147, 5.809, 12.932], [9.186, 5.226, 9.829], [1.843, 8.073, 8.25], [3.144, 2.26, 6.296], [8.151, 7.14, 11.886], [1.388, 6.0, 6.25], [6.205, 2.051, 10.423], [4.971, 0.527, 5.543], [6.594, 7.766, 12.146], [1.742, 9.541, 5.351], [8.122, 4.293, 10.827], [8.966, 5.626, 8.245], [10.479, 5.869, 10.666], [7.953, 4.226, 12.396], [0.643, 9.047, 7.708], [0.4, 2.81, 6.471], [0.071, 2.299, 9.802], [2.182, 4.626, 6.012], [4.188, 3.378, 9.745], [8.753, 2.93, 13.059], [7.006, 9.18, 5.298], [5.868, 2.868, 5.988], [1.496, 6.551, 7.782], [10.315, 5.756, 5.953], [2.333, 8.086, 11.414], [5.959, 8.203, 9.628], [8.16, 8.385, 6.132], [6.626, 0.594, 10.891], [5.453, 10.093, 11.368], [10.125, 0.452, 6.081], [8.85, 5.644, 6.621], [9.719, 1.585, 10.962], [0.329, 9.528, 6.17], [2.104, 8.185, 9.829], [4.987, 1.571, 8.047], [7.618, 0.699, 12.158], [1.862, 6.771, 12.206], [9.874, 1.693, 7.052], [9.243, 8.285, 12.439], [3.976, 8.072, 11.654], [2.157, 7.042, 5.273], [8.279, 6.706, 10.382], [5.479, 8.505, 11.136], [2.392, 4.803, 10.699], [0.277, 8.874, 14.47], [5.635, 9.435, 7.463], [4.702, 1.822, 6.454], [6.578, 3.609, 8.349], [3.113, 8.473, 7.325], [1.178, 5.386, 11.609], [9.937, 0.348, 13.178], [1.97, 3.516, 8.36], [2.584, 3.47, 9.834], [10.328, 1.296, 8.537], [8.047, 4.34, 6.157], [5.495, 2.681, 9.13], [7.188, 3.207, 6.879], [5.518, 9.542, 5.85], [2.644, 2.902, 22.738], [9.643, 1.432, 24.132], [0.803, 8.393, 19.002], [6.139, 2.902, 22.743], [4.388, 5.389, 24.508], [4.394, 7.83, 24.559], [6.352, 9.629, 18.809], [4.395, 10.639, 24.505], [0.944, 1.491, 20.844], [9.5, 9.504, 19.026], [7.857, 9.474, 20.926], [2.536, 10.622, 20.453], [6.163, 2.509, 14.966], [9.645, 5.62, 20.448], [9.64, 5.43, 22.551], [9.638, 8.153, 22.746], [9.648, 10.681, 22.547], [7.978, 1.517, 20.611], [0.896, 10.636, 24.502], [4.643, 8.452, 18.973], [2.641, 5.43, 22.553], [2.61, 5.66, 20.447], [9.641, 2.904, 22.745], [6.109, 5.736, 20.449], [-0.631, 6.881, 18.707], [2.641, 8.151, 22.749], [7.889, 5.389, 24.507], [8.033, 6.827, 20.596], [6.146, 8.149, 22.74], [1.208, 2.766, 19.317], [7.904, 8.204, 19.085], [7.968, 4.267, 20.889], [0.895, 2.578, 24.555], [2.644, 1.432, 24.13], [4.444, 3.287, 18.936], [7.887, 7.834, 24.566], [6.159, 7.162, 19.043], [5.872, 1.963, 19.461], [-0.74, 2.232, 19.043], [2.647, 10.676, 22.548], [6.142, 6.683, 24.135], [7.89, 4.019, 23.034], [4.391, 4.338, 20.889], [4.497, 9.824, 20.81], [1.274, 10.72, 18.524], [6.53, 4.809, 15.96], [6.14, 1.434, 24.134], [7.891, 9.269, 23.031], [3.124, 1.885, 19.69], [0.889, 5.386, 24.507], [7.895, 10.642, 24.499], [4.194, 6.87, 20.345], [7.772, 3.013, 19.146], [0.891, 9.267, 23.031], [2.349, 8.301, 15.696], [0.788, 4.235, 20.789], [2.603, 4.346, 18.916], [4.389, 2.582, 24.561], [4.39, 4.021, 23.033], [4.394, 9.267, 23.032], [0.885, 7.828, 24.561], [6.142, 10.679, 22.55], [9.637, 6.682, 24.137], [6.335, 10.812, 20.466], [0.956, 6.816, 20.491], [0.892, 4.02, 23.031], [2.638, 6.681, 24.138], [0.229, 8.655, 16.953], [7.889, 2.582, 24.56], [6.142, 5.427, 22.552], [9.703, 10.995, 20.404], [6.165, 4.449, 18.994], [1.656, 3.915, 14.881], [2.718, 8.897, 19.348], [3.522, 10.705, 17.369], [3.141, 5.954, 15.777], [2.13, 0.697, 17.288], [6.245, 3.382, 16.275], [0.998, 9.087, 15.76], [-0.407, 5.557, 16.426], [1.402, 10.613, 15.942], [4.931, 1.788, 12.894], [4.267, 7.741, 17.118], [7.327, 2.72, 17.173], [0.794, 9.49, 20.89], [6.374, 3.974, 12.911], [8.033, 6.957, 17.276], [1.339, 9.24, 12.1], [5.429, 6.284, 14.146], [9.197, 6.001, 17.498], [4.257, 3.954, 14.108], [5.322, 2.986, 13.618], [2.017, 6.941, 17.864], [2.935, 7.121, 16.662], [4.864, 3.181, 16.996], [8.921, 4.807, 18.55], [1.829, 2.201, 17.254]]}, "run_times": ["melt and quench of 2 cells with the learned potential PET-MAD, 64 runs (169 atoms): 2,009 to 7,471 s each on 4 vCPUs (AMD EPYC, Intel Xeon).", "r²SCAN relaxation, 128 runs (169 atoms): 152 to 1,384 s each on 16 vCPUs (AMD EPYC, Intel Xeon).", "HSE06 single point, 4 runs (169 atoms): 619 to 763 s each on 16 vCPUs (AMD EPYC)."]}